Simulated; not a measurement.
{"formula": "LaCrWO6", "space_group": "P-31c", "property": "electronic permittivity and Born charges", "method": {"name": "HSE06 perturbation theory, with the ions held, on the structure from r²SCAN+U (U = 1 eV on Cr and 3 eV on W), in its magnetic order", "program": "dft", "known_error": "In our tests of HSE06 on 15 magnetic insulators, beside four in which it gave no value or didn't finish, the electronic permittivity was typically 6% from the measured one, and no crystal's mean error was much over 10%, except in two compounds of Eu, whose values were 20 and 51% too high."}, "notes": ["The indices and the reflectance, at normal incidence, hold well below the gap and above the vibrations, and the polarisability is by Clausius and Mossotti's relation. A single permittivity is a mean over directions, and the single index and the reflectance follow from the mean electronic permittivity. The principal indices are listed lowest first, and the birefringence is their spread.", "Tensors have x along a and y in the plane of a and b, and a Born tensor is that of the atom at its site's listed position, with a row for each direction of the field.", "The structure's stability wasn't tested in HSE06.", "The values leave out spin–orbit coupling.", "The remaining notes are on the crystal's structure and ground state.", "In our tests on oxides, the gap in r²SCAN with a U missed measured ones by 0.5 eV on average, and was about as often too wide as too narrow.", "With spin–orbit coupling a gap in r²SCAN+U is usually too narrow, so it needn't be nearer the real one than the gap without.", "r²SCAN+U can choose the wrong magnetic order, or give one to a crystal that really has none."], "caution": "The crystal's structure or ground state is in some doubt; see the notes after the results.", "values": {"electronic_permittivity": 4.33, "refractive_index": 2.08, "principal_refractive_indices": [1.965, 2.135, 2.135], "birefringence": 0.17, "reflectance_below_the_gap": 0.123, "electronic_polarisability_Å3_per_formula_unit": 15.0, "electronic_permittivity_tensor": [[4.56, 0, 0], [0, 4.56, 0], [0, 0, 3.86]], "born_charges_e": [{"site": "La", "mean": 4.72, "tensor": [[4.28, -0.45, 0], [0.45, 4.28, 0], [0, 0, 5.6]]}, {"site": "Cr", "mean": 3.08, "tensor": [[3.84, 0, 0], [0, 3.84, 0], [0, 0, 1.57]]}, {"site": "W", "mean": 7.28, "tensor": [[8.05, 0, 0], [0, 8.05, 0], [0, 0, 5.74]]}, {"site": "O", "mean": -2.51, "tensor": [[-2.69, -0.81, -0.04], [-0.69, -2.7, -1.23], [0.03, -1.19, -2.15]]}]}, "structure": {"cell": {"a": 5.161, "c": 10.346}, "sites": [["La", "2b", 0, 0, 0], ["Cr", "2c", "1/3", "2/3", 0.25], ["W", "2d", "2/3", "1/3", 0.25], ["O", "12i", 0.0091, 0.378, 0.6458]], "relaxed_in": "r²SCAN+U (U = 1 eV on Cr and 3 eV on W)", "starting_structure": "a calculated one from the Open Quantum Materials Database"}, "ground_state": {"method": "r²SCAN+U", "program": "dft", "energy_above_hull_meV_per_atom": 23, "magnetic_order": "ferromagnetic", "kind_of_order_is_decided_in_this_method": false}, "notes_on_the_results": {"notes": ["The remaining notes are on the crystal's structure and ground state.", "The magnetic order is undecided, since the lowest states are too close to rank with confidence.", "The gap depends on the order: in r²SCAN+U and on the same k-points, another state, with opposed spins and no net moment, has a gap that is 0.09 eV wider."]}, "run_times": {"this_property": ["HSE06 single point (18 atoms, 32 k-points, spin-polarised): 59 s on 16 vCPUs (Intel Xeon).", "HSE06 DFPT permittivity and Born charges with their ground state (18 atoms, 32 k-points, further k-points of its own for the field's response, spin-polarised): 5.8 min on 32 vCPUs (Intel Xeon).", "Together these used 3.3 vCPU-hours."]}}